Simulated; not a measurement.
{"formula": "Al8BC5", "space_group": "R-3m", "property": "Bader charges", "method": {"name": "r²SCAN, with Bader's analysis of the density", "program": "our DFT code", "known_error": "In our tests on over 100 crystals, our DFT code's and VASP's mean charges of an element differed by 0.01 e in the median, and by about 0.3 e at most, in perchlorates, where our DFT code's match a calculation with all the electrons."}, "notes": ["Sites are numbered by element in the order of the structure's list, and are given only where an element's atoms differ by 0.05 e or more.", "A Bader charge is not an oxidation state: in a salt it's usually smaller, and in an alloy it also counts how the atoms share the space.", "Our own script averages the atoms' charges, and gives any maximum of the density on a bond between two like atoms of a non-metal or metalloid to those atoms.", "Electrons between the atoms, as in an electride, count as an atom's unless the density has a maximum there."], "structure": {"cell": {"a": 3.365, "c": 50.509}, "sites": [["Al", "6c", 0, 0, 0.0658], ["Al", "6c", 0, 0, 0.147], ["Al", "6c", 0, 0, 0.3547], ["Al", "6c", 0, 0, 0.4355], ["B", "3a", 0, 0, 0], ["C", "3b", 0, 0, 0.5], ["C", "6c", 0, 0, 0.1091], ["C", "6c", 0, 0, 0.3933]], "relaxed_in": "r²SCAN", "starting_structure": "a calculated one from the Materials Project"}, "values": {"mean_charges_e": {"Al": 2.33, "B": -3.07, "C": -3.12}, "charges_of_unlike_sites_e": {"Al1": 2.39, "Al2": 2.34, "Al3": 2.22, "Al4": 2.39, "C1": -3.16, "C2": -3.11, "C3": -3.11}, "mean_basin_volumes_Å3": {"Al": 4.6, "B": 23.4, "C": 21.0}}, "ground_state": {"method": "r²SCAN", "program": "our DFT code", "energy_above_hull_meV_per_atom": 59, "magnetic_order": "none"}, "run_times": {"this_property": ["Our DFT code, r²SCAN single point with Bader charges (14 atoms, 625 k-points): 31 s on 4 vCPUs (AMD EPYC)."]}}